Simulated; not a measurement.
{"formula": "Mn2FeTaO6", "space_group": "R3", "property": "magnetic ground state among collinear orders", "method": {"name": "r²SCAN+U (U = 1.7 eV on Mn and 2.5 eV on Fe)", "program": "dft", "known_error": "On oxides and halides with a U in our tests, it told rightly whether a magnet has a net moment or is an antiferromagnet in 158 of 184, missed measured ordered moments by 0.3 μB on average, and gave an order to 10 of 11 that really have none. Its competing phases and elements may have used any of our builds. Put on one zero, their energies agreed within 0.13 meV per atom in nine of ten, but about one magnetic run in fifty ended in another state."}, "notes": ["The moments are spins alone, and a site's is that within a sphere whose radius is about 0.4 of its atom's shortest bond.", "A label such as Mn1 counts that element's sites, in the structure's order.", "The values with spin–orbit coupling rest on a further run, with no atom moved and the spins started along c. All the others leave it out.", "In our tests on oxides, the gap in r²SCAN with a U missed measured ones by 0.5 eV on average, and was about as often too wide as too narrow."], "caution": "Some of these results are doubtful; see the notes after them.", "structure": {"cell": {"a": 5.269, "c": 13.924}, "sites": [["Mn", "3a", 0, 0, 0], ["Mn", "3a", 0, 0, 0.4968], ["Fe", "3a", 0, 0, 0.7204], ["Ta", "3a", 0, 0, 0.2172], ["O", "9b", 0.0519, 0.3412, 0.2853], ["O", "9b", 0.0541, 0.7025, 0.7867]], "relaxed_in": "r²SCAN+U (U = 1.7 eV on Mn and 2.5 eV on Fe)", "starting_structure": "a calculated one from the Materials Project"}, "values": {"magnetic_order": "antiferromagnetic", "kind_of_order_is_decided_in_this_method": true, "net_moment_μB_per_formula_unit": 0.0, "site_moments_μB": {"Mn1": [4.18, -4.18], "Mn2": [4.11, -4.11], "Fe": [3.94, -3.94], "O1": [0.09, -0.09], "O2": [0.11, -0.11]}, "with_spin_orbit": {"sizes_of_spin_moments_μB": {"Mn": 4.15, "Fe": 3.94}}, "without_it_on_the_same_k_points": {"sizes_of_spin_moments_μB": {"Mn": 4.15, "Fe": 3.94}}, "list_of_orders": [{"order": "the ground state's order (spins opposed in none of the Fe–Mn2 pairs at 3.11 Å, none of the Fe–Mn1 pairs at 3.14 Å and all of the Fe–Mn2 pairs at 3.41 Å)", "energy_meV_per_magnetic_atom": -58}, {"order": "spins opposed in none of the Fe–Mn2 pairs at 3.11 Å, all of the Fe–Mn1 pairs at 3.14 Å and all of the Fe–Mn2 pairs at 3.41 Å", "energy_meV_per_magnetic_atom": -58}, {"order": "spins opposed in all of the Fe–Mn2 pairs at 3.11 Å, none of the Fe–Mn1 pairs at 3.14 Å and all of the Fe–Mn2 pairs at 3.41 Å", "energy_meV_per_magnetic_atom": -55}, {"order": "Fe opposed to Mn (spins opposed in all of the Fe–Mn2 pairs at 3.11 Å, all of the Fe–Mn1 pairs at 3.14 Å and all of the Fe–Mn2 pairs at 3.41 Å)", "energy_meV_per_magnetic_atom": -48}, {"order": "parallel spins", "energy_meV_per_magnetic_atom": 0}]}, "ground_state": {"method": "r²SCAN+U", "program": "dft", "energy_above_hull_meV_per_atom": 29}, "notes_on_the_results": {"notes": ["By their coarse meshes of k-points, the list's energies can be several meV off.", "Spins are parallel out to 3.13 Å, and opposed in all of the Fe–Mn2 pairs at 3.40 Å and in all of the Mn1–Mn2 pairs at 3.80 Å.", "This is the lowest state found from 16 collinear starts. The list's distances and energies, per Mn or Fe atom, are from rougher runs with fewer k-points, on the structure relaxed from parallel spins. With the two compared states relaxed and with the full k-points, this state lies 64 meV per Mn or Fe atom below parallel spins. The list leaves out further states, from −45 up.", "By our own fit to the orders' energies, the couplings compete. So a non-collinear order, which this search leaves out, may be lower."]}}